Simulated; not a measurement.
{"material": "amorphous La₅₇Ti₄₃ oxide", "nominal_atomic_percent": {"La": 20.99, "O": 63.17, "Ti": 15.84}, "how_its_cells_were_made": "The learned potential PET-MAD-S 1.6 cooled 6 melts of about 101 atoms (starting temperature 3600 to 4100 K) at 79 to 91 K/ps, with its pressure corrected to DFT's, to 45% of their starting temperature, and then to 300 K in a few ps. VASP, in r²SCAN+rVV10 without spin, then relaxed each glass's atoms and volume at 0 K. Springs kept the hot anions from pairing. So fast a quench leaves more disorder than a real glass has, and the composition may really crystallise or unmix.", "cells": 6, "density": {"method": "The volume that VASP's r²SCAN+rVV10 gave after the learned potential's quench.", "known_error": "It was 4% from the measured density (root mean square) in 45 oxide glasses and dense films.", "g_per_cm3": 5.45}, "thermal_conductivity": {"method": "Calculated by the harmonic theory of Allen and Feldman, in r²SCAN+rVV10 without spin, by our plane-wave PAW DFT code. That relaxed each cell's atoms again at its volume, to 0.003 eV/Å, and found its force constants by perturbation theory, at 500 eV and Γ. They were interpolated to 4×4×4 wavevectors, with the long-ranged forces of the Born charges. A mode's diffusivity sums its couplings to the others by the heat flux, and we gave that sum's delta function a Gaussian's standard deviation of 0.94 to 1 meV, which is four spacings of the lower half of the modes. The modes have Bose–Einstein statistics, and the structure is frozen at every temperature. Anharmonicity, the long free paths of sound waves, any electrons' heat and a film's interfaces are left out.", "known_error": "It usually reads low, and it failed its check on films. For about 55 bulk oxide glasses at room temperature, it gave a median 0.8 of the measured value, and 0.65 to 1.1 for eight in ten. About a quarter of those were measured as diffusivities, which we multiplied by our own heat capacities. For 19 oxide and nitride films the median was 0.8 too, but that range was 0.5 to 1.6, and it predicted the changes between one laboratory's films no better than assuming none. In–Zn and In–Ga–Zn oxides read 0.45 to 0.75, and no oxide of Hf or Zr could be checked. Other temperatures are nearly unchecked, and the cold values can be much lower still, as Si₃N₄'s was at 100 K.", "numerical_tests": "In tests on three to fourteen oxide cells each, other k-points, a higher cutoff or HSE06 moved the value at 300 K by under 2%. Twice the atoms moved Al₂O₃'s by 2%, and SiO₂'s by −1 ± 8%. VASP's force constants, with our own sum, agreed within 3% in two cells.", "cautions": ["Some of these results are doubtful; see the notes after them."], "at_300_k_w_per_m_k": 0.763, "its_standard_error_over_the_cells": 0.01, "by_cell_at_300_k_w_per_m_k": {"1": 0.731, "2": 0.749, "3": 0.788, "4": 0.753, "5": 0.808, "6": 0.746}, "thermal_diffusivity_at_300_k_mm2_per_s": 0.334, "by_temperature_w_per_m_k": {"100 K": 0.394, "150 K": 0.536, "200 K": 0.639, "250 K": 0.711, "300 K": 0.763, "400 K": 0.826, "500 K": 0.861, "600 K": 0.882}, "notes_on_the_results": {"cautions": ["In cells 3 and 5, some interpolated modes away from Γ are imaginary, and are left out."]}}, "minimum_thermal_conductivity": {"method": "Cahill and Pohl's formula, for comparison, with the speeds of sound from Voigt's averages of VASP's r²SCAN+rVV10 elastic constants. For those a learned potential proposed how the ions follow a strain.", "known_error": "For about 75 oxides and nitrides, the value at 300 K was a median 1.0 times the measured one, and 0.7 to 1.6 for eight in ten. Such cells' Young's moduli average about a fifth under the measured ones, so the speeds are probably a tenth low.", "longitudinal_and_transverse_speeds_km_per_s": [5.05, 2.57], "at_300_k_w_per_m_k": 0.87, "at_high_temperature_w_per_m_k": 0.96}, "thermodynamics": {"method": "Our harmonic sums over the same r²SCAN+rVV10 modes of our DFT code, at constant volume.", "known_error": "They weren't checked against measurements. They leave out anharmonicity, expansion, the glass transition and the configurational entropy.", "heat_capacity_j_per_g_k": {"100 K": 0.189, "150 K": 0.277, "200 K": 0.341, "250 K": 0.387, "300 K": 0.419, "400 K": 0.46, "500 K": 0.483, "600 K": 0.497}, "vibrational_entropy_at_300_k_j_per_k_and_mole_of_atoms": 22.1, "zero_point_energy_mev_per_atom": 61.8}, "vibrations": {"method": "Our sums over the same harmonic r²SCAN+rVV10 modes and Allen–Feldman diffusivities of our DFT code, with the cells pooled. A participation ratio is 1 where all atoms share a mode's energy equally.", "known_error": "They weren't checked against measurements. In four cells of various glasses, VASP's wavenumbers agreed within about 5 cm⁻¹ (root mean square). So small a cell describes the lowest band poorly, and overstates a localised mode's participation ratio.", "columns": ["per cent of the modes", "their mean diffusivity in mm²/s", "per cent of the conductivity at 300 K", "their mean participation ratio at Γ", "per cent of the infrared intensity at Γ, by the Born charges of every cell"], "by_wavenumber_per_cm": {"0 to 50": [2.5, 0.741, 7.1, 0.14, 0.3], "50 to 100": [9.0, 0.477, 16.2, 0.22, 1.5], "100 to 150": [10.7, 0.375, 14.9, 0.28, 3.7], "150 to 200": [9.3, 0.298, 10.0, 0.42, 7.9], "200 to 250": [9.6, 0.268, 8.8, 0.44, 9.1], "250 to 300": [8.9, 0.267, 7.9, 0.4, 8.3], "300 to 350": [8.5, 0.287, 7.6, 0.37, 9.1], "350 to 400": [8.1, 0.297, 7.0, 0.38, 9.8], "400 to 450": [6.9, 0.29, 5.5, 0.35, 7.7], "450 to 500": [5.4, 0.301, 4.1, 0.3, 6.9], "500 to 550": [4.3, 0.297, 3.0, 0.25, 7.1], "550 to 600": [3.7, 0.316, 2.4, 0.27, 8.9], "600 to 650": [3.2, 0.324, 2.0, 0.26, 8.0], "650 to 700": [2.9, 0.337, 1.6, 0.24, 5.6], "700 to 750": [2.7, 0.273, 1.1, 0.19, 3.5], "750 to 800": [2.9, 0.181, 0.7, 0.14, 1.7], "800 to 850": [1.1, 0.103, 0.1, 0.08, 0.9], "850 to 900": [0.2, 0.043, 0.0, 0.02, 0.2]}}, "dielectric_response": {"method": "Perturbation theory in r²SCAN+rVV10 by our DFT code, on a shifted 2×2×2 mesh, with the ions' part from the harmonic modes at Γ. One soft mode can dominate that part in a cell, so these are medians over every cell.", "known_error": "These weren't themselves checked against measurements. In 356 oxide cells both constants were a median 2% above those of a method in VASP, whose static constant erred by about 25% against measured oxides. That one was 1.6 to 1.8 times too high for five of nine films with much La or Zr, and only 0.4 to 0.6 of the four highest measured constants, those of Nb₂O₅, SrTa₂O₆, LaLuO₃ and a bismuth borate.", "electronic_dielectric_constant": 4.48, "static_dielectric_constant": 26.0, "mean_born_charges_e": {"La": 4.27, "O": -2.51, "Ti": 4.38}}, "run_times": ["r²SCAN+rVV10 relaxation, perturbation theory with a field and Allen–Feldman sums in our DFT code, 6 runs (98 to 103 atoms): 606 to 820 s each on 16 vCPUs (AMD EPYC)."]}